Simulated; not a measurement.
{"property": "capture of carriers at a defect's level", "host": "α-Al₂O₃", "formula": "Al2O3", "space_group": "R-3c", "defect": "an interstitial Al", "symbol": "Al_i", "level": "(+2/+1)", "series": ["Capture at the levels of Al_i in α-Al₂O₃", "Capture at the (+2/+1) level of Al_i in α-Al₂O₃, alone and with a neighbouring defect", "Capture at the (+2/+1) level of interstitials in α-Al₂O₃", "Capture at the (+2/+1) level of interstitial Al, in several hosts"], "method": "Every value is calculated by DFT, and not measured, in our plane-wave PAW DFT code. Each is under its method's name: the screened hybrid HSE06; DD-r²SCAN, which is r²SCAN with a share of 1/ε∞ = 0.322 of unscreened exact exchange; the middle-range hybrid HISS; or plain r²SCAN, whose gap is too narrow. The cell has 190 sites, on r²SCAN's lattice, with one mean-value k-point and smooth cutoffs centred on 510 eV (HSE06 and HISS) and 540 eV (DD-r²SCAN and r²SCAN). Each charge's start came from a search of many sites, shapes and spins in r²SCAN and HSE06. HSE06 relaxed those starts. To find two states that a downhill path joins, one charge's structure is then given the other charge and relaxed. Each method relaxed both states at those spins, and followed each along the line through the minima, with closed shells kept unpolarised. Lower electronic states were searched for at both minima's structures, and not at the other points. The points take a looser SCF tolerance than the default, which moved a test's energy by under 0.2 meV. Where the carrier leaves its orbital on the defect, the difference of the two curves is extended as a straight line. Levels have Kumagai and Oba's correction (Phys. Rev. B 89, 195205), and count from that method's own band edges. The ions beyond the cell are added, as a second vibration that a point charge displaces, to the relaxation energies, Huang–Rhys factors, light, barriers and cross-sections. Cross-sections follow Alkauskas, Yan and Van de Walle (Phys. Rev. B 90, 075202), on each method's anharmonic curves. All take HSE06's electron–phonon coupling with the bands within 26 meV of the edge, uncorrected for the cell's charge, and a point charge's Sommerfeld factor at HSE06's harmonic mean mass. That analysis is by our own code. There is no spin–orbit coupling, dispersion term, vibrational entropy or narrowing of the gap by vibrations.", "lab_check": {"result": "This kind missed most of the marks that were set before it was compared with measurements. Only its levels passed. The figures are HSE06's, mostly for Si, Ge and GaN, and no gate oxide or silicon nitride was checked.", "levels": "Passed in HSE06 and DD-r²SCAN, and missed in the other two. 55 of 57 were found, and missed by 0.13 eV on average (10% of the gap), and by up to 0.67. DD-r²SCAN's missed by 0.13, HISS's by 0.18 and r²SCAN's by 0.28. Differences within a host missed by 0.14 eV, which is 90% of their mean size, though those over 0.2 eV had the right sign in 93% of pairs. The only three in oxides (Ga₂O₃ and ZnO) were all about 0.4 eV too shallow (34 to 71% of their depth). HSE06's gaps of GaN and AlN are 8% too narrow, and the other hybrids' 5 to 16% too wide. Oxides' gaps may be further off.", "relaxation_energies": "Missed. 20 were too large by 0.17 eV on average (53% of the measured mean), as an offset and not a factor, and the other hybrids' were larger still. In GaN about 0.07 eV of that comes from how the measured ones are defined. Changes within a host were good to 28%, and those over 0.1 eV had the right sign in 96% of pairs. Ten phonon energies were 37% too low, largely as they leave out the ions beyond the cell.", "light": "Missed. All 16 energies were too low, by 0.45 eV on average (17%; DD-r²SCAN's missed by 12% and HISS's by 11%) and by up to 1.3 in ZnO, though changes over 0.2 eV within a host all had the right sign. Ten widths in GaN were within 11% on average, but their order was unreliable.", "cross_sections": "Missed badly. 30 of 44 got a value. The 16 that release under three times their relaxation energy were off by a median factor of 10, and by up to 10⁵. The other 14 were off by a median factor of about 6,000, and by up to 10¹⁰ or more, nearly all too low, as were all 7 at attractive centres.", "barriers": "Missed. The cross-sections' own had a value for only 11, which missed by 0.02 eV on average, or as much as their size. Of the 16 classical barriers on the curves, 8 were under 0.1 eV, and the rest were 0.12 to 2.3 eV. So a high barrier or a small cross-section here doesn't show that the real capture is slow."}, "known_error": "A random sample, of 69 levels of 25 defects, was repeated in HSE06 in a cell about twice as large, at one k-point. In gaps over 2 eV the levels moved by 0.3% of the gap on average, the relaxation energies by 1.5% of their mean and the barriers by 5% of theirs. In narrower gaps those were 1.3%, 7% and 27%, the last mostly in a few cases. Cross-sections typically moved under twofold, but at worst by over 10⁵ (in Ge). By the later, fuller set of those repeats, about one in nine distances between the minima, and one in seven Huang–Rhys factors, moved by 10% or more. Searching 26 crossings in all coordinates changed their barriers by about 20% of their mean, and lowered 5 by over 0.1 eV. In a small cell, VASP's HSE06 repeated 172 sums of the two relaxation energies to 0.3% of their mean in the wider gaps, and to 0.5% in the narrower. In one more it ended in another electronic state, and was 55% higher. A barrier that rests on an extended curve is rough. Searching 47 defects again, with three times the random moves, found a state that was over 0.1 eV lower at 5 of their 154 stable charges (3%), all in oxides.", "definitions": "Q is the mass-weighted distance along the straight line from the higher charge's minimum (x = 0) to the lower's (x = 1). A charge's relaxation energy is its energy at the other's structure above its own minimum. Its phonon energy is from the cell's curvature along Q about that minimum, and its Huang–Rhys factor counts the phonons in its relaxation. A barrier on the curves is the least classical energy at which the two states meet, with the carrier at its band's edge. Tunnelling or a crossing off the line can make a real activation energy far lower, and a repulsive centre's field adds to it. Marcus's is (released − λ)²/4λ, for the mean relaxation energy λ, where the two are within twofold. A capture is inverted if it releases more than the final charge's relaxation energy. Light's energies are vertical ones, between the level and that band's edge. They're given where they lie in the gap and both charges keep the carrier on the defect, and don't show that it glows. A width is at half height, for a Gaussian. It takes one vibration along the line for all those in the cell, and so is narrower than they would give wherever soft and stiff ones both take part. A cross-section is for direct capture by many phonons alone, into one final structure, and is the coefficient over √(3kT/m), with the density-of-states mass. It leaves out capture through excited or hydrogen-like states, other vibrations, Auger capture and light, so a real one can be far larger. The carrier is taken to be in its band, though many oxides trap holes by themselves. A host's atom between the sites, with an empty site beside it, has sometimes just swung aside by about 1 Å, with its bonds whole. A small v is a vacancy.", "notes_with_values_in_HSE06_unless_they_name_another_method": ["Some of these results are doubtful; see the notes after them."], "band_gap_eV": {"HSE06": 8.11, "DD-r²SCAN": 10.15, "HISS": 9.45, "r²SCAN": 7.15}, "level_above_valence_band_eV": {"HSE06": 6.16, "DD-r²SCAN": 7.46, "HISS": 6.93, "r²SCAN": 5.57}, "distance_between_the_minima_u½Å": {"HSE06": 1.84, "DD-r²SCAN": 1.88, "HISS": 1.89, "r²SCAN": 1.81}, "longest_move_of_an_atom_Å": {"HSE06": 0.21, "DD-r²SCAN": 0.22, "HISS": 0.22, "r²SCAN": 0.21}, "part_of_each_relaxation_energy_from_ions_beyond_the_cell_eV": 0.39, "states": [{"charge": 2, "net_spin_μB": 1, "structure_in_HSE06": "One Al lies between the sites, with 6 O at 1.91 to 1.99 Å and 2 Al at 2.25 to 2.38 Å.", "relaxation_energy_eV": {"HSE06": 1.9, "DD-r²SCAN": 2.02, "HISS": 2.04, "r²SCAN": 1.87}, "phonon_energy_meV": {"HSE06": 62, "DD-r²SCAN": 64, "HISS": 64, "r²SCAN": 62}, "Huang_Rhys_factor": {"HSE06": 28.0, "DD-r²SCAN": 29.0, "HISS": 29.0, "r²SCAN": 28.0}}, {"charge": 1, "net_spin_μB": 0, "structure_in_HSE06": "One Al lies between the sites, with 6 O at 1.93 to 2.16 Å and 2 Al at 2.18 to 2.40 Å. Of the host's other atoms, these have drawn apart: Al–O from 1.86 to 2.46 Å, Al–O from 1.86 to 2.45 Å and Al–O from 1.86 to 2.45 Å.", "relaxation_energy_eV": {"HSE06": 1.72, "DD-r²SCAN": 1.99, "HISS": 2.06, "r²SCAN": 1.55}, "phonon_energy_meV": {"HSE06": 62, "DD-r²SCAN": 63, "HISS": 64, "r²SCAN": 61}, "Huang_Rhys_factor": {"HSE06": 25.0, "DD-r²SCAN": 29.0, "HISS": 30.0, "r²SCAN": 23.0}}], "electron_capture": {"reaction": "Al_i(+2) + e⁻ → Al_i(+1)", "centre": "attractive", "energy_released_eV": {"HSE06": 1.96, "DD-r²SCAN": 2.69, "HISS": 2.52, "r²SCAN": 1.58}, "barrier_rests_on_an_extended_curve_in": "HSE06, DD-r²SCAN and HISS", "barrier_on_the_curves_eV": {"HSE06": 0.01, "DD-r²SCAN": 0.08, "HISS": 0.03, "r²SCAN": 0.0}, "Marcus's_barrier_eV": {"HSE06": 0.0, "DD-r²SCAN": 0.06, "HISS": 0.03, "r²SCAN": 0.0}, "emitted_light_eV": {"HSE06": 0.24, "DD-r²SCAN": 0.71, "HISS": 0.46}, "absorbed_light_that_frees_the_carrier_eV": {"HSE06": 3.85, "DD-r²SCAN": 4.71, "HISS": 4.56, "r²SCAN": 3.45}, "doubts_on_the_cross_section": "A value over 1.1e-13 cm² passes what s-wave scattering allows at 300 K, so it only shows that the capture is very fast.", "direct_multiphonon_cross_section_at_300_K_cm²": {"HSE06": 2.6e-12, "DD-r²SCAN": 6.3e-13, "HISS": 1.6e-12, "r²SCAN": 3.5e-12}, "its_range_among_the_hybrids_in_decades": 0.6, "in_HSE06": {"coupling_eV_per_u½Å": 0.22, "coupling_taken_at": "Al_i(+1)", "Sommerfeld_factor_at_300_K": 20.0, "coefficient_at_300_K_cm³_per_s": 5e-05, "cross_section_cm²": {"150 K": 5.2e-12, "450 K": 1.7e-12}, "its_activation_energy_near_300_K_eV": -0.03}}, "hole_capture": {"reaction": "Al_i(+1) + h⁺ → Al_i(+2)", "centre": "repulsive", "energy_released_eV": {"HSE06": 6.16, "DD-r²SCAN": 7.46, "HISS": 6.93, "r²SCAN": 5.57}, "barrier_on_the_curves_eV": {"HSE06": "over 2.5", "DD-r²SCAN": "over 2.5", "HISS": "over 2.5"}, "Marcus's_barrier_eV": {"HSE06": "over 2.5", "DD-r²SCAN": "over 2.5", "HISS": "over 2.5", "r²SCAN": 2.17}, "emitted_light_eV": {"HSE06": 4.26, "DD-r²SCAN": 5.44, "HISS": 4.89, "r²SCAN": 3.7}, "its_width_at_0_K_eV": {"HSE06": 0.84, "DD-r²SCAN": 0.86, "HISS": 0.87, "r²SCAN": 0.84}, "absorbed_light_that_frees_the_carrier_eV": {"HSE06": 7.88, "DD-r²SCAN": 9.44, "HISS": 8.99, "r²SCAN": 7.12}, "doubts_on_the_cross_section": "In HSE06 the capture releases over three times its relaxation energy, where one vibration gives far too little, and other routes usually take over.", "direct_multiphonon_cross_section_at_300_K_cm²": {"HSE06": "under 1e-24", "DD-r²SCAN": "under 1e-24", "HISS": "under 1e-24", "r²SCAN": "under 1e-24"}, "in_HSE06": {"coupling_eV_per_u½Å": 0.02, "coupling_taken_at": "Al_i(+2)", "Sommerfeld_factor_at_300_K": 0.0013}}, "agreement_between_methods": {"the_level_lies": {"in the gap's upper half": "HSE06, DD-r²SCAN, HISS and r²SCAN"}, "the_lower_barrier_on_the_curves_is": {"the electron's": "HSE06, DD-r²SCAN, HISS and r²SCAN"}, "the_electron's_capture_is": {"inverted": "HSE06, DD-r²SCAN, HISS and r²SCAN"}, "the_hole's_capture_is": {"inverted": "HSE06, DD-r²SCAN, HISS and r²SCAN"}, "range_of_λ_among_the_hybrids_as_percent_of_its_mean": 12}, "atoms_in_HSE06": {"orbital_that_takes_the_carrier": "By Löwdin's projections at x = 0.5 and one k-point, which can make like atoms differ, it has 32% on Al2 (mostly p), 21% on Al1 (mostly p), 10% on O5 (mostly p), 10% on O6 (mostly p) and 10% on O4 (mostly p), and 2% on the half of the atoms that is furthest from the defect.", "bonds_and_near_distances_that_change_most_Å_from_+2_to_+1": ["O5–Al1 1.987 → 2.165", "O6–Al1 1.987 → 2.164", "O4–Al1 1.987 → 2.159", "Al2–O4 2.291 → 2.455", "Al2–O6 2.290 → 2.453", "Al2–O5 2.290 → 2.453"], "columns": "atom | place at x = 0, in Å from the defect's middle | move to x = 1, in Å | moments at x = 0 and 1, in μB", "nearest_atoms": ["Al1 | 0.00 0.00 0.00 | 0.00 0.00 0.06 | 0.19 0.00", "O1 | 0.71 1.34 -1.17 | 0.00 0.01 0.03 | 0.00 0.00", "O2 | -1.51 -0.06 -1.17 | 0.00 0.00 0.03 | 0.00 0.00", "O3 | 0.80 -1.28 -1.17 | 0.00 0.00 0.03 | 0.00 0.00", "O4 | -0.98 1.51 0.84 | -0.12 0.17 0.00 | 0.12 0.00", "O5 | -0.82 -1.61 0.84 | -0.09 -0.20 0.00 | 0.12 0.00", "O6 | 1.80 0.09 0.84 | 0.21 0.02 0.00 | 0.12 0.00", "Al2 | 0.00 0.00 2.25 | 0.00 0.00 -0.01 | 0.28 0.00", "Al3 | 0.00 0.00 -2.38 | 0.00 0.00 0.04 | 0.00 0.00"]}, "curves_in_HSE06": {"columns": "x | Q in u½Å | the cell's energy in eV above its own minimum, of Al_i(+2) | of Al_i(+1). Brackets mark a point that the curve leaves out, as one charge's electrons are changing their state there or before it, and a dash one that wasn't obtained.", "points": ["-2.49 | -4.57 | 5.126 | –", "-1.09 | -2.00 | 0.953 | (2.598)", "-0.63 | -1.16 | 0.556 | (2.357)", "-0.30 | -0.55 | 0.138 | (1.909)", "0.00 | 0.00 | 0.000 | 1.327", "0.25 | 0.46 | 0.097 | 0.813", "0.50 | 0.92 | 0.385 | 0.378", "0.75 | 1.38 | 0.857 | 0.096", "1.00 | 1.84 | 1.501 | 0.000", "1.30 | 2.39 | 2.494 | 0.141", "1.62 | 2.98 | 3.789 | 0.596", "1.96 | 3.61 | 5.377 | 1.392", "2.33 | 4.27 | 7.315 | 2.589"]}, "host_crystal": {"primitive_cell_Å": ["-4.7596 0.0000 0.0000", "2.3798 -4.1219 0.0000", "-2.3798 1.3740 4.3321"], "supercell_matrix": [[-2, -3, -1], [0, 2, -1], [3, 0, -1]], "nearest_image_Å": 12.7, "means_over_directions_in_r²SCAN": {"optical_permittivity": 3.1, "static_permittivity": 10.1, "mean_longitudinal_optical_phonon_meV": 108}, "masses_of_one_band_and_valley_in_HSE06": {"electron": {"density_of_states": 0.38, "harmonic_mean": 0.38}, "hole": {"density_of_states": 2.1, "harmonic_mean": 0.9}}}, "notes_on_the_results": {"notes_with_values_in_HSE06_unless_they_name_another_method": ["Al_i(+2) is never the lowest charge (a negative U), by at least 0.38 eV: +3 and +1 are equal at 6.53 eV from the valence band's edge."]}, "run_times": ["HSE06 relaxation and search for lower electronic states in our DFT code, 3 runs (191 atoms): 18 to 22 s each on one H100.", "HSE06 in our DFT code: both charges' relaxations, the points of both curves, and the searches for lower electronic states (191 atoms): 140 s on one H100.", "HSE06 relaxation of the perfect supercell, and band edges in the primitive cell, in our DFT code (190 atoms): 22 s on one H200.", "HSE06 electron–phonon couplings with the band edges in our DFT code (191 atoms): 113 s on one H100.", "DD-r²SCAN in our DFT code: both charges' relaxations, the points of both curves, and the searches for lower electronic states (191 atoms): 182 s on one H100.", "DD-r²SCAN relaxation of the perfect supercell, and band edges in the primitive cell, in our DFT code (190 atoms): 14 s on one H200.", "HISS in our DFT code: both charges' relaxations, the points of both curves, and the searches for lower electronic states (191 atoms): 195 s on one H100.", "HISS relaxation of the perfect supercell, and band edges in the primitive cell, in our DFT code (190 atoms): 28 s on one H200.", "r²SCAN in our DFT code: both charges' relaxations, the points of both curves, and the searches for lower electronic states (191 atoms): 668 s on 32 vCPUs (AMD EPYC 9755).", "r²SCAN relaxation of the perfect supercell, and band edges in the primitive cell, in our DFT code (190 atoms): 12 s on 32 vCPUs (AMD EPYC)."]}